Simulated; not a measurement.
{"formula": "Ti6Si2B", "space_group": "P-62m", "property": "dilute substitutional solute", "of": {"solute": "Y"}, "method": {"name": "r²SCAN supercell, relaxed in a fixed cell and corrected for its strain", "program": "dft", "known_error": "In pure non-magnetic metals, plain r²SCAN missed 22 measured heats of solution by 0.13 eV on average and up to 0.5, 32 changes of volume by 0.6 Å³ and up to 3.8, with transition metals' the worst, and 18 bindings with a vacancy by 0.07 eV and up to 0.2, and all three heats at saturation were 0.3 to 0.7 eV too high; no compound was checked."}, "notes": ["One atom of Y took the place of one of Ti or Si or B in a supercell of 54 atoms that repeats every 9.5 Å, and the atoms were relaxed in the fixed cell. Each of four unlike sites was calculated.", "An element's sites are numbered in the order in which the structure lists them."], "structure": {"cell": {"a": 6.771, "c": 3.305}, "sites": [["Ti", "3f", 0.2386, 0, 0], ["Ti", "3g", 0.5998, 0, 0.5], ["Si", "2c", "1/3", "2/3", 0], ["B", "1b", 0, 0, 0.5]], "relaxed_in": "r²SCAN", "starting_structure": "a measured one from the Crystallography Open Database"}, "values": {"replaces": "Ti", "site": ["Ti", "3g", 0.5998, 0, 0.5], "heat_of_solution_from_its_element_eV": 1.65, "chemical_potential_of_the_replaced_atom_for_that_heat_from_its_element_eV": -0.11, "heat_of_solution_at_saturation_eV": 1.75, "change_of_volume_Å3_per_solute_atom": 12.0}, "ground_state": {"method": "r²SCAN", "program": "dft", "energy_above_hull_meV_per_atom": 0, "magnetic_order": "none"}, "notes_on_the_results": {"notes": ["Its heat of solution on Ti2 is 1.65 eV, counted from hcp Y (space group P6_3/mmc, ferromagnetic in r²SCAN, unlike the real metal; the moments lower that metal by about 40 meV per Y atom). That is for the growth of the host that favours the solute most, with a chemical potential, counted from the element at 0 K, of −0.11 eV for Ti, in equilibrium with solid TiB from the Materials Project and solid Ti₅Si₃ from the Materials Project. The heat would be 2.38 eV on Ti1, 2.40 eV on Si and 4.64 eV on B, in the growth that favours each. So those differences needn't be site preferences. The Y prefers the site of Ti2 to that of Si by 1.03 eV where the host is grown poorest in Ti, the site of Ti2 to that of Si by 0.64 eV where it is poorest in Si, and the site of Ti2 to that of Si by 0.73 eV where it is poorest in B. At saturation the heat on Ti2 is 1.75 eV, with chemical potentials, counted from the elements at 0 K, of 0.00 eV for Y and −0.01 eV for Ti, in equilibrium with elemental Y, solid TiB from the Materials Project and solid YTiSi from the Materials Project. The higher the heat at saturation, the less dissolves.", "With the Y on Ti2, relaxing moves the nearest atoms: 4 Si by 0.11 Å outwards; 1 B by 0.06 Å outwards; 6 Ti by 0.04 Å outwards. The Y ends 0.02 Å off the site, and as nearest neighbours has 4 Si at 2.76 Å, 1 B at 2.79 Å and 6 Ti at 2.94 to 2.96 Å. By the cell's stress and the host's bulk modulus, each atom of Y would swell the crystal by 12.0 Å³, or 82% of a mean atom's volume. For the fixed cell's strain, 0.06 eV has been taken off its energy there. For a large misfit, larger cells changed the heats by up to 0.2 eV in our three tests, and may change them by more. This state has no moments, and no run started with one on the solute.", "On Ti1 the Y would change the volume by +12.0 Å³, and has 2 B at 2.50 Å, 2 Si at 2.74 Å and 8 Ti at 2.89 to 2.99 Å. On Si it would change the volume by +12.0 Å³, and has 9 Ti at 2.78 Å and 2 Si at 3.23 Å. On B it would change the volume by +17.3 Å³, and has 9 Ti at 2.42 to 2.86 Å.", "No site between the atoms was calculated. Each cell was relaxed again after the Y had been pushed 0.3 Å off its place, so that no symmetry could hold it. That gained no more than 0.02 eV. A lower form may still have been missed. Zero-point motion and the entropy of vibrations are left out."]}, "run_times": {"this_property": ["Choice of a supercell: 3 s on 16 vCPUs (AMD EPYC).", "r²SCAN single point, 11 runs: from 26 s (9 atoms, 1,050 k-points) to 7.2 min (54 atoms, 175 k-points, spin-polarised) on 16 vCPUs (AMD EPYC), summing to 18 min.", "r²SCAN relaxation in a fixed cell, 13 runs (54 atoms, 3×3×3 k-mesh): from 28 s (4 steps) to 5.4 min (spin-polarised, 6 steps) on 16 vCPUs (AMD EPYC), summing to 16 min.", "Together these used 9.1 vCPU-hours.", "Its runs, timed or not, include those on the perfect crystal, but not any shared ones behind its elements' energies and its competing phases."]}}